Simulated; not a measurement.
{"formula": "Sr0.969Ni0.031O", "space_group": "Fm-3m", "property": "random alloy", "of": {"alloy": "Sr1-xNixO", "x": 0.031}, "method": {"name": "r²SCAN on a special quasirandom cell of 64 atoms, at 0 K and without the entropy of mixing; the gap is HSE06's without spin–orbit coupling, from that cell's highest filled level to its lowest empty one", "program": "The DFT code, and icet 4.0 for the arrangement", "known_error": "In our tests on 44 magnetic insulators of 3d metals, HSE06 missed the measured gap, mostly an edge of absorption, by 0.7 eV on average, and was usually too wide."}, "notes": ["The gap is that of one small arrangement, whose outermost levels may lie on a few atoms, so it can differ in a larger cell.", "In our tests two codes' mixing energies differed by up to 1.3 meV per atom, which here would be 0.09 eV in the interaction parameter.", "The cell's spins were started in the antiferromagnetic order that was found for NiO. No other start was tried, so a lower state may exist, and a real alloy's spins may be disordered. The mixing energy is taken from each end member's own lowest state, which for SrO has no moments.", "Without a U, r²SCAN's gap in a compound with moments on an open d shell can be several times too narrow, or missing.", "r²SCAN can choose the wrong magnetic order for an end member, or give one to a crystal that really has none.", "The cell holds a single Ni atom, so it shows an isolated impurity and no clusters.", "The distances are means over each shared site's 6 nearest atoms."], "values": {"band_gap_eV": 4.21, "mixing_energy_meV_per_atom": 22.3, "interaction_parameter_eV_per_shared_site": 1.474, "formation_energy_eV_per_atom": -2.897, "net_spin_moment_μB_per_atom": 0.03, "mean_sizes_of_spin_moments_in_atomic_spheres_μB": {"Ni": 1.52}, "density_g_per_cm3": 4.99, "volume_Å3_per_atom": 17.08, "volume_above_vegards_law_percent": 1.3, "mean_nearest_neighbour_distances_Å": {"Sr–O": 2.58, "Ni–O": 2.62}}, "structure": {"cell": {"a": 5.15}, "sites": [[{"Sr": 0.969, "Ni": 0.031}, "4a", 0, 0, 0], ["O", "4b", 0.5, 0.5, 0.5]], "relaxed_in": "r²SCAN", "starting_structure": "one between the relaxed SrO and NiO, both begun in the structure of SrO, which is a measured one from the Crystallography Open Database"}, "ground_state": {"method": "r²SCAN", "program": "dft", "energy_above_hull_meV_per_atom": 25}, "notes_on_the_results": {"notes": ["One atom has most of the cell's spin, so the net moment is an isolated impurity's, and tells of no order.", "The structure is the supercell's average, in SrO's symmetry, and the atoms lie up to 0.77 Å from its sites. A learned potential took the relaxation's first steps, and DFT finished it.", "The formation energy is relative to fcc Sr (ferromagnetic in r²SCAN, unlike the real metal; the moments lower that metal by about 8 meV per Sr atom), ferromagnetic fcc Ni and O₂ molecules."]}, "run_times": {"this_property": ["The learned potential PET-MAD, first guess at the structure, which DFT may not use (2 atoms): 15 s on 4 vCPUs (Intel Xeon).", "r²SCAN single point, 2 runs (2 atoms): 3 s (7×7×7 k-mesh, spin-polarised) and 5 s (10×10×10 k-mesh) on 4 vCPUs (Intel Xeon).", "r²SCAN relaxation (2 atoms, 7×7×7 k-mesh, 5 steps): 3 s on 4 vCPUs (Intel Xeon 6975P-C).", "r²SCAN single point with band energies, 3 runs (2 atoms, 7×7×7 k-mesh): from 4 s (bands at 6 k-points) to 8 s (bands at 68 k-points) on 4 vCPUs (Intel Xeon), summing to 17 s.", "The learned potential PET-OMat, first guess at the structure, which DFT may not use (2 atoms): 7 s on 4 vCPUs (Intel Xeon).", "r²SCAN single point, 19 runs: from 4 s (2 atoms, 9×9×9 k-mesh, light settings) to 11 s (2 atoms, 18×18×18 k-mesh, spin-polarised) on 4 vCPUs (Intel Xeon), summing to 2.0 min.", "r²SCAN single point (64 atoms, 45 k-points, spin-polarised): 3.9 min on 16 vCPUs (Intel Xeon).", "r²SCAN relaxation, 6 runs (spin-polarised): from 4 s (4 atoms, 256 k-points, 2 steps) to 15 s (4 atoms, 432 k-points, 8 steps) on 4 vCPUs (Intel Xeon), summing to 57 s.", "r²SCAN relaxation (64 atoms, 12 k-points, spin-polarised, 5 steps): 1.9 min on 16 vCPUs (Intel Xeon).", "r²SCAN single point with band energies, 3 runs (4 atoms, 1,323 k-points, spin-polarised): from 11 s (bands at 37 k-points) to 14 s (bands at 156 k-points) on 4 vCPUs (Intel Xeon), summing to 36 s.", "r²SCAN single point with band energies, 2 runs (64 atoms, 45 k-points, spin-polarised): 5.0 min (bands at 17 k-points) and 5.4 min (bands at 37 k-points) on 16 vCPUs (Intel Xeon).", "The learned potential PET-OMat, relaxations of the shaken end members, with the choice of their supercell (64 atoms): 13 s on 4 vCPUs (Intel Xeon).", "icet and the learned potential PET-OMat, search for a special quasirandom structure, and its relaxation to start DFT from (64 atoms): 21 s on 4 vCPUs (Intel Xeon).", "HSE06 single point with band energies (64 atoms, 8 k-points, bands at 1 k-point, spin-polarised): 4.2 min on 32 vCPUs (Intel Xeon).", "Together these used 6.9 vCPU-hours.", "Its runs, timed or not, include those on its pure end members."]}}